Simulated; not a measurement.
{"formula": "PuTcF7", "space_group": "P2_1", "property": "electric field gradients and quadrupole couplings", "method": {"name": "r²SCAN+U (U = 1 eV on Pu)", "program": "dft", "known_error": "In our tests on 74 crystals, none a known magnet or with a U, 83 quadrupole couplings lay typically 10% from the measured ones, but small ones can be far off, and in four salts with nearly degenerate d orbitals Fe's Mössbauer splittings were mostly 1.6 to 3 times too large."}, "notes": ["The gradients are for atoms at rest. Vzz is the tensor's principal value of largest size. A coupling is the size of eQVzz/h, for the isotope's tabulated quadrupole moment Q (Stone, IAEA, INDC(NDS)-0833, 2021). A site's number counts its element's sites in the structure's order.", "Spin–orbit coupling is left out, which can move the gradients at and beside Pu. In our tests it moved some heavy elements' by next to nothing, and Bi's in Bi₂Se₃ by over half.", "The gradients are those of the magnetic state, whose order, uneven filling of the orbitals or slight distortion can give a site a gradient or an asymmetry that the structure's symmetry forbids. Where it makes a site's atoms differ, the largest is given. An NQR line leaves out the hyperfine field of that order, which would split it.", "The remaining notes are on the crystal's structure and ground state.", "r²SCAN+U can choose the wrong magnetic order, or give one to a crystal that really has none."], "caution": "Some of these results are doubtful; see the notes after them.", "structure": {"cell": {"a": 6.112, "b": 5.662, "c": 8.336, "beta": 101.04}, "sites": [["Pu", "2a", 0.17, 0, 0.1851], ["Tc", "2a", 0.3015, 0.0101, 0.7194], ["F", "2a", 0.0686, 0.6737, 0.0243], ["F", "2a", 0.0395, 0.8153, 0.7132], ["F", "2a", 0.1196, 0.2923, 0.7152], ["F", "2a", 0.248, 1.004, 0.4838], ["F", "2a", 0.3625, 0.0218, 0.9579], ["F", "2a", 0.4414, 0.7098, 0.2838], ["F", "2a", 0.5032, 0.2358, 0.2678]], "relaxed_in": "r²SCAN+U (U = 1 eV on Pu)", "starting_structure": "a guess, made by putting other elements into another crystal's structure, and relaxing or resizing it with learned potentials"}, "values": {"sites": {"Pu": {"Vzz_1e21_V_per_m2": null}, "Tc": {"Vzz_1e21_V_per_m2": 1.11, "asymmetry": 0.57, "Vzz_axis": "towards a neighbouring F", "isotope": "99Tc", "quadrupole_coupling_size_MHz": 3.45, "highest_NQR_line_MHz": 0.56}, "F1": {"Vzz_1e21_V_per_m2": 5.72, "asymmetry": 0.54}, "F2": {"Vzz_1e21_V_per_m2": 12.3, "asymmetry": 0.13}, "F3": {"Vzz_1e21_V_per_m2": 12.1, "asymmetry": 0.05}, "F4": {"Vzz_1e21_V_per_m2": 13.1, "asymmetry": 0.03}, "F5": {"Vzz_1e21_V_per_m2": 11.5, "asymmetry": 0.11}, "F6": {"Vzz_1e21_V_per_m2": 12.1, "asymmetry": 0.1}, "F7": {"Vzz_1e21_V_per_m2": 12.2, "asymmetry": 0.08}}}, "ground_state": {"method": "r²SCAN+U", "program": "dft", "energy_above_hull_meV_per_atom": 0, "magnetic_order": "ferrimagnetic", "kind_of_order_is_decided_in_this_method": false}, "notes_on_the_results": {"notes": ["In 10²¹ V/m², Vzz comes out as +19.3 (asymmetry 0.90) at Pu. That isn't given as a value, since the f shell may be partly filled, and this calculation can't be relied on for which of its orbitals are filled.", "By Löwdin's projections, Tc's d orbitals hold 4.75 electrons, and dxy + dx²−y² − (dxz + dyz)/2 − dz² is +0.01, with z along the axis of Vzz. These counts move charge from anions to cations, so they compare only between sites with like neighbours, and to about 0.03 electron. A positive imbalance makes Vzz more positive, but uneven p orbitals, which aren't counted, often outweigh it.", "Where the asymmetry is near 1, Vzz's sign and axis say little.", "The remaining notes are on the crystal's structure and ground state.", "The ground state's moments on plutonium are the spins alone, without the orbital moments that spin–orbit coupling brings. The real moments on plutonium, and their order, may be quite different, or they may vanish.", "The magnetic order is undecided, since the lowest states are too close to rank with confidence.", "The electrons with a U may settle in several states, and this is the lowest that a search found in this cell.", "The crystal has moments on Tc, which has no U, and in our tests on such compounds the gap in r²SCAN+U was typically a third of HSE06's.", "A further run with spin–orbit coupling ended with markedly other moments than the ground state's, which may or may not be the coupling's doing."]}, "run_times": {"this_property": ["r²SCAN+U single point with electric field gradients (18 atoms, 144 k-points, spin-polarised): 2.1 min on 16 vCPUs (Intel Xeon).", "r²SCAN+U single point (18 atoms, 144 k-points, spin-polarised): 2.7 min on 16 vCPUs (Intel Xeon).", "Together these used 78 vCPU-minutes."]}}